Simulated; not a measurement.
{"formula": "Na5Pr4Si4O16F", "space_group": "I-4", "property": "point defect", "of": {"defect": "O vacancy", "site": ["O", "8g", 0.2018, 0.7715, 0.0493]}, "method": {"name": "HSE06 supercell at one k-point, with the atoms held where r²SCAN left them after a search in PBEsol, and corrected for its size", "program": "VASP 6.6.1, with our DFT code for the band gap and the permittivities, and pydefect 0.10.1 for the correction", "known_error": "Seven anion vacancies' levels were 0.5 eV from measured ones on average."}, "notes": ["Only the nearest neighbours are listed, so longer bonds may be left out.", "The remaining notes are on the crystal's structure and ground state.", "Pr is calculated as trivalent, with its 4f electrons held in the core, so their moment and levels are left out. Its PAW file is pslibrary's, regenerated with an added f projector that was set by agreement with VASP.", "Pr's filled 4f level can really lie above the anions' bands, and narrow the gap greatly.", "The gap in r²SCAN is usually too narrow, unless a real 4f level lies inside it."], "caution": "Some of these results are doubtful; see the notes after them.", "values": {"host_band_gap_eV": 6.24, "stable_charges": [2, 0], "further_charges_may_be_stable": true, "transition_levels": [{"charges": "+2/0", "above_valence_band_eV": 3.72, "below_conduction_band_eV": 2.52}]}, "structure": {"cell": {"a": 12.019, "c": 5.495}, "sites": [["Na", "2a", 0, 0, 0], ["Na", "8g", 0.0885, 0.3947, 0.4839], ["Pr", "8g", 0.1177, 0.8155, 0.48], ["Si", "8g", 0.1008, 0.2478, 0.991], ["O", "8g", 0.0371, 0.2183, 0.7378], ["O", "8g", 0.0452, 0.1832, 0.22], ["O", "8g", 0.1052, 0.3825, 0.0333], ["O", "8g", 0.2018, 0.7715, 0.0493], ["F", "2b", 0, 0, 0.5]], "relaxed_in": "r²SCAN", "starting_structure": "a calculated one from the Materials Project"}, "ground_state": {"method": "r²SCAN", "program": "our DFT code", "energy_above_hull_meV_per_atom": 0, "magnetic_order_without_4f_moments": "none"}, "notes_on_the_results": {"notes": ["Charges from +2 to 0 were calculated, in a supercell of 90 atoms whose images lie 11.8 Å apart. There, at one mean-value k-point, away from Γ, VASP relaxed eight defect structures with PBEsol, and then, with r²SCAN, the best at each charge that the defect held. A relaxation stops, often at its first step in the second functional, once it is predicted to gain under 4 meV more in the first or 8 meV in the second, and that gain is counted. One that runs out of steps may have up to 50 meV left. The size correction (after Kumagai and Oba) uses a static permittivity of 10.5 to 16.8 by axis. Of three sites it is on the one that is lowest at a charge of +2, by 0.02 and 1.52 eV in PBEsol. Its other charges were started only there, and on another site its levels may differ. Of the four sites that O has, only three were calculated.", "VASP then ran HSE06 on three of the defect's structures and on the perfect cell, with the atoms held. Those are the states that were stable in r²SCAN or might become so, and the hybrid hasn't tested any other charge. The valence-band top is the perfect cell's highest level, moved by r²SCAN's step from its k-point to the true top, and the gap of 6.2 eV is HSE06's by our DFT code. The 4f electrons of Pr are held in the core, so any band edge, level or trapping that they would bring is left out.", "As the Fermi level rises through the gap, the defect's charge goes from +2 to 0. (+2/0) lies 3.72 eV above the valence-band top and 2.52 eV below the conduction-band bottom. It takes more than one electron at once (negative U), and there the charge +1 lies 0.28 eV higher. No negative state was found to be stable in the gap.", "Counting from the valence-band top, the study from r²SCAN's energies, in the same gap, has (+2/0) at 3.70 eV.", "At a charge of +2, one Si atom nearby moves 1.2 Å away from the site, and then has 4 O at 1.61 to 1.78 Å. At a charge of 0, its nearest Si (at first 1.65 Å away) moves about 0.1 Å inwards.", "No run was made at a negative charge, since the search stops where PBEsol shows no level of the defect's own for more electrons, so such a state isn't ruled out.", "The study in r²SCAN has these doubts, which the hybrid hasn't tested. With the Fermi level at the valence-band top, F on O's site and a distant vacancy of F together cost 0.6 eV less, so there this vacancy may turn into such a pair.", "HSE06 often makes so wide a gap too narrow, by a few tenths of an eV or, in the widest, by over 2 eV, so levels may lie further from one edge or both than is given, and one just inside the true gap may be missed."]}, "run_times": {"this_property": ["Our DFT code, r²SCAN single point (30 atoms, 24 k-points): 25 s on 4 vCPUs (Intel Xeon).", "Our DFT code, HSE06 single point with band energies (30 atoms, 24 k-points, bands at 1 k-point): 79 s on 16 vCPUs (AMD EPYC).", "Our DFT code, r²SCAN single point with band energies (30 atoms, 81 k-points, bands at 4 k-points): 14 s on 16 vCPUs (Intel Xeon).", "Our DFT code, r²SCAN DFPT Γ-point phonons, permittivity and Born charges with their ground state (30 atoms, 24 k-points): 25 min on 16 vCPUs (Intel Xeon).", "pydefect, finite-size charge corrections, 10 runs: 1 to 3 s each on 4 vCPUs (AMD EPYC), summing to 21 s.", "Its runs, timed or not, include those on the perfect crystal, and the semilocal search for the defect's structures."]}}